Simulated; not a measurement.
{"formula": "Cu3Mn4O12", "space_group": "Immm", "property": "relaxed structure and formation energy", "method": {"name": "r²SCAN+U (U = 3 eV on Cu and 1.7 eV on Mn)", "program": "dft", "known_error": "On oxides, oxysalts and halides of mono- and divalent Cu in our tests, each left out of the fit of its elements' energies, it missed measured formation enthalpies by 0.02 eV per atom on average. Its competing phases and elements may have used any of our builds. Put on one zero, their energies agreed within 0.13 meV per atom in nine of ten, but about one magnetic run in fifty ended in another state."}, "notes": ["A learned potential took the relaxation's first steps, and DFT finished it. No distortion of lower symmetry was looked for, except any that an order of spins or orbitals brings, so the crystal may be unstable against one.", "The hull is built from a list of measured and predicted phases of these elements, in the same method. Most of those were relaxed by a learned potential and then loosely by DFT, which in a few left the potential's cell as it was.", "The energies of the metals with a U, and of O₂, F₂ and Cl₂, each have a shift that is fitted to measured formation enthalpies.", "The states at the Fermi level are averaged over about 0.1 eV.", "A label such as Cu1 counts that element's sites, in the structure's order.", "The formation energy is relative to Cu's fitted energy, Mn's fitted energy and O₂'s fitted energy.", "r²SCAN+U can choose the wrong magnetic order, or give one to a crystal that really has none.", "With a U, an order of the d orbitals can distort a crystal far more than it really does."], "caution": "Some of these results are doubtful; see the notes after them.", "structure": {"cell": {"a": 7.034, "b": 7.153, "c": 7.163}, "sites": [["Cu", "2a", 0, 0, 0], ["Cu", "2b", 0, 0.5, 0.5], ["Cu", "2c", 0.5, 0.5, 0], ["Mn", "8k", 0.25, 0.25, 0.25], ["O", "8l", 0, 0.3127, 0.3084], ["O", "8m", 0.1886, 0, 0.3205], ["O", "8n", 0.1839, 0.1829, 0]], "relaxed_in": "r²SCAN+U (U = 3 eV on Cu and 1.7 eV on Mn)", "before_relaxation": {"source": "a calculated one from the Alexandria database", "space_group": "Im-3", "cell": {"a": 7.285}, "sites": [["Cu", "6b", 0, 0.5, 0.5], ["Mn", "8c", 0.25, 0.25, 0.25], ["O", "24g", 0, 0.1793, 0.3174]]}}, "values": {"formation_energy_eV_per_atom": -1.338, "energy_above_hull_meV_per_atom": 78, "band_gap_eV": 0.0, "states_at_fermi_level_per_eV_per_atom": 0.09, "unenhanced_sommerfeld_coefficient_mJ_per_K2_per_mol_of_atoms": 0.21, "density_g_per_cm3": 5.55, "volume_Å3_per_atom": 9.48, "magnetic_order": "ferrimagnetic", "kind_of_order_is_decided_in_this_method": true, "net_moment_μB_per_formula_unit": 0.97, "dimensions_of_bonding": 3, "is_polar": false, "nearest_neighbours_Å": {"Cu–O": 1.84, "Mn–O": 1.86}, "neighbours": {"Cu1, Cu2 and Cu3": "8 O (4 at 1.84 to 1.92 and 4 at 2.58 to 2.65 Å) [CuO₄ square; more O from 3.14 Å]", "Mn": "6 O (2 at 1.86 and 4 at 1.91 Å) [MnO₆ octahedron]", "O1, O2 and O3": "2 Mn at 1.86 to 1.91 Å and 2 Cu (1 at 1.84 to 1.92 and 1 at 2.58 to 2.65 Å)"}, "shortest_distances_of_other_pairs_Å": {"Cu–Mn": 3.08, "Cu–Cu": 3.52, "Mn–Mn": 3.52}, "lowest_mixture_of_other_formulas": [{"formula": "MnO2", "space_group": "P4_2/mnm", "share_of_atoms": 0.632, "formation_energy_eV_per_atom": -1.836, "structure_is_from": "the Materials Project"}, {"formula": "CuO", "space_group": "C2/c", "share_of_atoms": 0.316, "formation_energy_eV_per_atom": -0.813, "structure_is_from": "the Materials Project"}, {"formula": "O2", "share_of_atoms": 0.053}], "energy_above_that_mixture_meV_per_atom": 78}, "notes_on_the_results": {"notes": ["The crystal's relaxation began in space group Im-3 with 19 atoms in the primitive cell, and didn't keep that symmetry.", "Through its 8 O, each Cu shares edges with 4 Cu and 8 Mn. Through its 6 O, Mn shares edges with 6 Cu, and corners with 6 Mn (Mn–O–Mn 139 to 142°).", "Another structure of this formula, one from the Materials Project in space group Im-3, lies 3 meV per atom below the crystal, which counts as a tie, and has nearly the same volume.", "Occupations of the d shells' natural orbitals, out of 1 for each spin, with U = 3 eV on Cu and 1.7 eV on Mn: Cu3, 0.99 × 3, 0.98, 0.64 in both spins; Cu1, majority 0.99 × 3, 0.98, 0.64 and minority 0.99 × 3, 0.98, 0.63; Cu2, majority 0.99 × 4, 0.97 and minority 0.99 × 3, 0.98, 0.36; Mn, majority 0.99 × 2, 0.98, 0.47, 0.46 and minority 0.33, 0.30, 0.17, 0.14, 0.13.", "The electrons with a U may settle in several states, and this is the lowest that a search found in this cell. The orbitals with a U have less symmetry than the starting structure, and the atoms were free to follow.", "It has no gap, as the valence and conduction bands overlap, by at least 0.22 eV.", "The crystal comes out as a metal with its U, which suits insulators: a U favours moments, and an order of charges or orbitals that would open a gap can be missed."]}, "run_times": {"relaxation_and_ground_state": ["The learned potential PET-OMat, first guess at the structure, which DFT may not use (19 atoms): 14 s on 4 vCPUs (AMD EPYC).", "r²SCAN+U single point, 37 runs (19 atoms): from 8 s (5×5×5 k-mesh, light settings) to 28 s (60 k-points, spin-polarised) on 4 vCPUs (AMD EPYC), summing to 12 min.", "r²SCAN+U single point, 30 runs (spin-polarised): from 8 s (19 atoms, 5×5×5 k-mesh, light settings) to 2.3 min (38 atoms, 54 k-points, light settings) on 16 vCPUs, summing to 18 min.", "r²SCAN+U search for the lowest filling of the orbitals, 3 runs (19 atoms, spin-polarised, light settings): from 18 s to 3.5 min (both of those: 16 k-points) on 4 vCPUs (AMD EPYC), summing to 4.8 min.", "r²SCAN+U relaxation, 10 runs (spin-polarised): from 15 s (19 atoms, 6×6×6 k-mesh, 5 steps) to 2.6 min (19 atoms, 6×6×6 k-mesh, 22 steps) on 16 vCPUs (AMD EPYC), summing to 13 min.", "r²SCAN+U single point with band energies, 3 runs (19 atoms, 8×8×8 k-mesh, spin-polarised): from 27 s (bands at 10 k-points) to 45 s (bands at 364 k-points) on 16 vCPUs (AMD EPYC), summing to 1.8 min.", "Together these used 9.6 vCPU-hours."]}}